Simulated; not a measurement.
{"formula": "ZnGeAs2", "space_group": "I-42d", "property": "point defect", "of": {"defect": "As vacancy"}, "method": {"name": "DD-RSH-CAM supercell at one k-point, with the atoms held where r²SCAN left them after a search in PBEsol, and corrected for its size", "program": "VASP 6.6.1, with our DFT code for the band gap and the permittivities, and pydefect 0.10.1 for the correction", "known_error": "Seven anion vacancies' levels were 0.2 eV from measured ones on average."}, "notes": ["Charges from +3 to −1 were calculated, in a supercell of 48 atoms whose images lie 10.6 Å apart. There, at one k-point, VASP relaxed twelve defect structures with PBEsol, and then, with r²SCAN, the best at each charge that the defect held. A relaxation stops, often at its first step in the second functional, once it is predicted to gain under 4 meV more in the first or 8 meV in the second, and that gain is counted. One that runs out of steps may have up to 50 meV left. The size correction (after Kumagai and Oba) uses a static permittivity of 15.0 to 15.5 by axis."], "caution": "Some of these results are doubtful; see the notes after them.", "values": {"host_band_gap_eV": 1.17, "stable_charges": [1, 0, -1], "transition_levels": [{"charges": "+1/0", "above_valence_band_eV": null, "below_conduction_band_eV": null}, {"charges": "0/-1", "above_valence_band_eV": null, "below_conduction_band_eV": null}]}, "structure": {"cell": {"a": 5.672, "c": 11.203}, "sites": [["Zn", "4a", 0, 0, 0], ["Ge", "4b", 0, 0, 0.5], ["As", "8d", 0.2509, 0.25, 0.125]], "relaxed_in": "r²SCAN", "starting_structure": "a measured one from the Crystallography Open Database"}, "ground_state": {"method": "r²SCAN", "program": "our DFT code", "energy_above_hull_meV_per_atom": 0, "magnetic_order": "none"}, "notes_on_the_results": {"notes": ["VASP then ran DD-RSH-CAM on three of the defect's structures and on the perfect cell, with the atoms held. Those are the states that were stable in r²SCAN or might become so, and the hybrid hasn't tested any other charge. The valence-band top is the perfect cell's highest level, moved by r²SCAN's step from its k-point to the true top, and the gap of 1.2 eV is DD-RSH-CAM's by our DFT code. DD-RSH-CAM's share of exact exchange falls from 100% at short range to 7% at long range, which is the inverse of the crystal's electronic permittivity, and is half way between at 0.4 Å.", "A carrier that is widely spread in r²SCAN isn't shown to be localised in the hybrid. In so small a cell its exchange with itself and the size correction then make its level too deep, so that isn't settled. In our tests such acceptors came out 0.15 to 0.35 eV deeper than measured.", "As the Fermi level rises through the gap, the defect's charge goes from +1 to 0, then −1. (+1/0) isn't settled, and came out 0.24 eV above the valence-band top and 0.94 eV below the conduction-band bottom. (0/−1) isn't settled, and came out 0.52 eV above the valence-band top and 0.66 eV below the conduction-band bottom.", "Counting from the valence-band top, the study from r²SCAN's energies, in HSE06's gap of 1.0 eV, has (0/−1) at 0.26 eV. That puts (0/−1) 0.77 eV below HSE06's conduction-band bottom.", "At a charge of +1, its 2 nearest Ge (at first 2.44 Å away) move about 0.25 Å inwards, and its 2 nearest Zn (at first 2.45 Å away) move about 0.35 Å outwards. At a charge of 0, with one unpaired electron and 58% of the atoms' spin on two Ge and two As, its 2 nearest Ge (at first 2.44 Å away) move about 0.3 Å inwards, and its 2 nearest Zn (at first 2.45 Å away) move about 0.35 Å outwards. At a charge of −1, its 2 nearest Ge (at first 2.44 Å away) move about 0.4 Å inwards, and its 2 nearest Zn (at first 2.45 Å away) move about 0.3 Å outwards.", "The remaining notes are on the crystal's structure and ground state.", "Only estimates put some other structures of this formula higher, so one may still be lower. They rest partly on a stored DFT result in our DFT code's r²SCAN+rVV10, shifted by a fit to the scale of our DFT code's r²SCAN, and partly on a structure that a learned potential relaxed, and DFT didn't.", "At its size, the gap in r²SCAN is typically 20 to 40% too narrow, by our tests, and can be under half the real one."]}, "run_times": {"this_property": ["Our DFT code, r²SCAN DFPT permittivity and Born charges with their ground state (8 atoms, 200 k-points, 4,320-point k-mesh for the field's response in a reduced basis): 23 min on 32 vCPUs (Intel Xeon).", "Our DFT code, RPA@r²SCAN dielectric matrix at one q-point with its ground state (8 atoms, 4 k-points, 752 empty bands, 150 eV screening cutoff): 27 s on 16 vCPUs (Intel Xeon).", "Our DFT code, DD-RSH-CAM single point (8 atoms, 75 k-points): 22 s on 16 vCPUs (AMD EPYC).", "Our DFT code, DD-RSH-CAM's screened stand-in single point with band energies (8 atoms, 75 k-points, bands at 2 k-points): 39 s on 16 vCPUs (AMD EPYC).", "Our DFT code, r²SCAN single point (8 atoms, 75 k-points): 9 s on 4 vCPUs (AMD EPYC).", "Our DFT code, HSE06 single point with band energies (8 atoms, 75 k-points, bands at 2 k-points): 41 s on 16 vCPUs (AMD EPYC).", "Our DFT code, r²SCAN single point with band energies (8 atoms, 5×5×5 k-mesh, bands at 4 k-points): 22 s on 4 vCPUs (AMD EPYC).", "Our DFT code, r²SCAN DFPT Γ-point phonons, permittivity and Born charges with their ground state (8 atoms, 200 k-points, 4,320-point k-mesh for the field's response in a reduced basis): 29 min on 32 vCPUs (Intel Xeon).", "pydefect, finite-size charge corrections, 13 runs: 2 to 3 s each on 4 vCPUs (AMD EPYC), summing to 30 s.", "Its runs, timed or not, include those on the perfect crystal, and the semilocal search for the defect's structures."]}}